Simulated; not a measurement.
{"formula": "Sc2CoSi", "space_group": "Amm2", "property": "orbital make-up of the electronic states", "method": {"name": "r²SCAN, with Löwdin's projections of the states", "program": "our DFT code", "known_error": "In our tests on 61 crystals, our DFT code and VASP agreed within 0.05 eV on a centre and 1 point on a share nine times in ten, but another choice of orbitals often changes a share by 10 to 60% of itself, and typically moves a centre by 0.1 eV, or by 0.3 for an early metal's d and 0.7 for a metal's p."}, "notes": ["Our DFT code projects the states on free atoms' orbitals, made orthogonal by Löwdin's method, and our own script averages over energy, so counts and shares are approximate.", "A shell's centre is the mean energy of the middle 80% of its filled states, over all its element's atoms, and its marks are the means around their 10% and 90% points. Its count includes its share of the bonds, so a formally empty shell has one too.", "Energies are from the Fermi level, and states are counted down to −12 eV, or −17 for Sc 3d and Si 3p. A shell may have gaps between its marks, so its centre is a mean and needn't be a level. Weight in a distant band can pull a mark far out, and the centre too.", "Densities of states are of both spins, and are converged to about 5%, except beside narrow peaks and in dips. Those at the Fermi level are averaged over about 0.1 eV, so beside a steep edge they take in its tail.", "The rest of the states lies in shells that aren't named, such as most elements' outer s, or in no orbital, as between the atoms. Most metals' empty p shells aren't projected on, so their neighbours' counts and shares take in part of that weight.", "The d shell of Sc is wide enough to take in part of the neighbours' states, so its weight in the filled states and at the Fermi level can be too high.", "The remaining notes are on the crystal's structure and ground state.", "r²SCAN puts the magnetic metals Cr, Fe and Co too low in energy beside many of their compounds, so one that has been made can seem unstable, most of all where that element is among its competing phases.", "r²SCAN can give a metal moments that are too large, or that the real one lacks, and can choose the wrong order."], "values": {"filled_shells": {"Sc 3d": {"electrons_per_atom": 1.9, "centre_eV": -1.72, "lower_mark_eV": -4.8, "upper_mark_eV": -0.3}, "Co 3d": {"electrons_per_atom": 7.9, "centre_eV": -1.9, "lower_mark_eV": -3.2, "upper_mark_eV": -0.7}, "Si 3p": {"electrons_per_atom": 3.3, "centre_eV": -2.84, "lower_mark_eV": -4.6, "upper_mark_eV": -0.7}}, "states_at_the_fermi_level_per_eV_per_atom": 0.59, "mean_states_per_eV_per_atom_in_ranges_from_the_fermi_level": {"−1.5 to 0 eV": 1.03, "−0.3 to 0 eV": 0.62, "0 to 0.3 eV": 0.61, "0 to 1.5 eV": 0.81}, "shares_at_the_fermi_level_percent": {"Sc 3d": 43, "Co 3d": 28, "Si 3p": 14, "the rest": 15}, "states_at_the_fermi_level_per_eV_per_atom_of_its_element": {"Sc 3d": 0.5, "Co 3d": 0.67, "Si 3p": 0.33}}, "structure": {"cell": {"a": 4.012, "b": 3.426, "c": 10.127}, "sites": [["Sc", "2a", 0, 0, 0], ["Sc", "2b", 0.5, 0, 0.2912], ["Co", "2a", 0, 0, 0.7111], ["Si", "2b", 0.5, 0, 0.578]], "relaxed_in": "r²SCAN", "starting_structure": "a calculated one from the Alexandria database"}, "ground_state": {"method": "r²SCAN", "program": "our DFT code", "energy_above_hull_meV_per_atom": 110, "magnetic_order": "antiferromagnetic"}, "notes_on_the_results": {"notes": ["Within 1.5 eV of the Fermi level the density of states, per eV and atom and averaged over about 0.1 eV, is highest (1.42) at −1.00 eV. It stays above half of that from −2.58 to −0.23 eV, which reaches beyond those 1.5 eV. Within 1.5 eV of the Fermi level it is lowest (0.48) at +0.35 eV."]}, "run_times": {"this_property": ["Our DFT code, r²SCAN single point with density of states (8 atoms, 360 k-points, 2,128-point k-mesh for the density of states, spin-polarised): 88 s on 16 vCPUs (AMD EPYC)."]}}